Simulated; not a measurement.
{"formula": "LiPb2B5O10", "space_group": "P2_1/m", "property": "spin–orbit splittings at the band edges", "method": {"name": "r²SCAN with spin–orbit coupling", "program": "dft", "known_error": "In our tests on 11 semiconductors with no atom heavier than tellurium, r²SCAN's split-off energies were typically 5% under the measured ones (in Carrier and Wei, arXiv:cond-mat/0403409), while its gaps are usually too narrow, and its spin splittings have had only one test against measurement (Sakano et al., arXiv:1205.3005)."}, "notes": ["The bands, and so the gap, were made self-consistent with spin–orbit coupling, with no atom moved.", "The crystal has an inversion, which with time reversal keeps every level twofold, so no band's spins are split.", "Coordinates of k are in the reciprocal axes of the conventional cell.", "The remaining notes are on the crystal's structure and ground state.", "The gap in r²SCAN is typically 20 to 30% too narrow, by our tests.", "With spin–orbit coupling a gap in r²SCAN is usually too narrow, so it needn't be nearer the real one than the gap without."], "values": {"r²SCAN_gap_without_the_coupling_eV": 3.86, "r²SCAN_gap_with_the_coupling_eV": 3.56, "valence_top_at": "zone-boundary point k = (0.5, 0, 0)", "conduction_bottom_at": "zone-boundary point k = (0, 0, 0.5)", "valence_spin_splitting_meV": 0, "valence_spin_splitting_coefficient_α_eV_Å": 0, "conduction_spin_splitting_meV": 0, "conduction_spin_splitting_coefficient_α_eV_Å": 0}, "structure": {"cell": {"a": 4.415, "b": 14.066, "c": 6.897, "beta": 107.79}, "sites": [["Li", "2e", 0.0681, 0.25, 0.0225], ["Pb", "4f", 0.392, 0.5814, 0.6898], ["B", "2e", 0.3385, 0.25, 0.4897], ["B", "4f", 0.031, 0.5763, 0.1842], ["B", "4f", 0.4672, 0.1615, 0.8173], ["O", "2e", 0.3063, 0.25, 0.2906], ["O", "2e", 0.4005, 0.25, 0.9002], ["O", "4f", 0.1752, 0.5085, 0.3213], ["O", "4f", 0.1869, 0.6415, 0.1025], ["O", "4f", 0.3015, 0.0805, 0.8805], ["O", "4f", 0.3666, 0.1644, 0.593]], "relaxed_in": "r²SCAN", "starting_structure": "a calculated one from the Materials Cloud three-dimensional crystals database, as copied in the data set Massive Atomic Diversity"}, "ground_state": {"method": "r²SCAN", "program": "dft", "energy_above_hull_meV_per_atom": 0, "magnetic_order": "none"}, "notes_on_the_results": {"notes": ["Without the coupling, neither edge is a threefold level that lies clear of the other bands, so no split-off energy is given."]}, "run_times": {"this_property": ["r²SCAN+SOC single point with band energies (36 atoms, 24 k-points, with a search for the band edges over many further k-points): 26 s on 16 vCPUs (AMD EPYC)."]}}